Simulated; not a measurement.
{"subject": "A step of wet etching: the Ge–H bond of GeH₃–H, attacked in water by H₂O₂, as an oxidant, with 3 further water molecules", "context": "The molecule can be a dissolved product of etching. The etchant is met in peroxide baths. Clusters and etchants are crossed systematically, so this needn't be a workable etch, and one step's rate isn't a film's etch rate.", "cluster_smiles": "[GeH3:1][H:2]", "etchant_smiles": "[OH:3][OH:4]", "numbered_atoms": "1 is the centre, 2 leaves it, and 3 or an atom like it attacks, and parts from 4. Protons on N, O, S and halogens are free to move, so the names are of the starting forms.", "total_charge": 0, "method": {"search": "A learned potential (OrbMol-v2), with a correction for the solvent that we fitted to DFT, searched at random for the complexes, intermediates and saddles, with protons passing directly or by way of the other molecules. It kept only paths on which the named etchant breaks the named bond, though a water may bind the centre too, and which leave the cluster's other bonds whole. So an attack by another of the molecules, on another bond or on a capping group may be faster. Most of that search ran on a quicker network that we taught to copy the potential, which then refined the lowest. All structures are closed shells, so no path by way of radicals, or of the solid's own electrons and holes, was searched.", "structures_and_vibrations": "B3LYP-D4 in PySCF, in a C-PCM continuum of water with SMD's radii (but at least 2 Å for metals), then converged the lowest candidates, followed each saddle downhill to both its ends by relaxations in short steps, and gave the vibrations, by differences of its forces. Its basis is def2-SVP on H to F, and def2-TZVP on heavier atoms without the main groups' f functions, with diffuse functions on N, chalcogens and halogens. Every structure, vibration and energy here is from DFT or beyond. ", "energies": "Final energies are single points by PySCF, in the def2-TZVPD basis with density fitting, in SMD's continuum of water at 25 °C, with SMD18's radii for Br and I and at least 2 Å for each metal. Elements past Kr have def2's scalar-relativistic core potentials, and there is no other relativity, no spin–orbit coupling and no counterpoise correction. The second continuum is C-PCM, with 1.2 times the van der Waals radii (1.32 Å for H, and at least 2.4 Å for metals) and no surface tensions. The values in a vacuum are on the same structures. There most ions with two or more negative charges don't bind their last electrons, which only the basis holds in. CCSD(T) is a composite estimate of its basis limit in a vacuum, with ωB97M-V's solvation energy added: Hartree–Fock in quadruple zeta, MP2's correlation extrapolated from triple and quadruple zeta (both by PySCF), and Psi4's DLPNO-CCSD(T) less its local MP2 in triple zeta, with its normal cut-offs, but for a tight one on pairs and looser ones on triples. The bases are jun-cc-pV(n+d)Z for H, B to F and Al to Cl, cc-pwCVnZ for the d block, and aug-cc-pwCVnZ less its highest diffuse shell for the heavier p block, with core potentials from Cu on. The d block's outer cores and the heavier p block's d shells are correlated, and other cores are frozen. On 14 small reactions of ours, the local approximation was 0.014 eV (0.6% of their mean size) from canonical CCSD(T) on average, and at most 0.04 eV (3%), and bound every complex a little too weakly.", "charges_and_bond_orders": "Charges, Wiberg's bond orders (both in intrinsic atomic orbitals) and frontier levels are ωB97M-V's in SMD. Atoms are numbered by their lines in that point's own structure, and angles are in degrees.", "free_energies": "A free energy adds to each method's energy the zero-point and thermal terms of a rigid rotor and harmonic oscillator, with Grimme's free-rotor entropy for soft modes, at 1 mol/L. Each state is the lowest arrangement that was found for it, with no symmetry number or entropy of conformers, so values are for one bond. Changes of conformer and of hydrogen bonds, the moves of protons away from an intermediate's centre or within the reactants' and products' complexes, and a metal's uptake of water are all taken to be fast.", "barriers_and_rates": "The barrier is the largest rise in free energy along the path, from the separate reactants, their complex, or any intermediate that is reached before that rise's top. B3LYP-D4, with estimated thermal terms, judges which minima off the path are so reached. But where such a minimum seemed deep enough to raise the barrier, and its way in lay within about 30 kJ/mol of that top, ωB97M-V at 25 °C settles it for all methods. Every method's barrier is along the path that is lowest by ωB97M-V, which needn't be its own lowest. Rates are Eyring's, with no tunnelling or recrossing. The continuum is that of pure water at 25 °C at every temperature, which is a rough stand-in for a hot or concentrated bath, and its own entropy is counted in the energy. Bringing molecules together costs a gas's entropy here, so a barrier from the separate reactants probably grows too fast with temperature, by roughly 15 kJ/mol in 100 K, and these rates give no reliable activation energy."}, "known_errors": "These calculations missed their check against measurements, in every method. On 31 measured rates of molecules in water, ωB97M-V's barriers are 13 kJ/mol (17%) off on average, which is over a hundredfold in rate. It orders 49 of 53 clearly different pairs of molecules' rates rightly, but its differences are about as far off as the measured ones are large. Against 19 etch rates of Si, Ge and their compounds, each taken as one site's barrier, it's 27 kJ/mol (30%) off, and orders only 16 of 21 clear pairs rightly, so it doesn't predict selectivities. Its 22 activation energies are 30 kJ/mol (51%) too low on average. No molecule tested an oxidation, fluoride's attack on Si, or any bond of Si or Ge but Si–O, and nothing tested HfO₂, ZrO₂, a low-k film or any III–V compound but AlN. For bonds of Ge, ωB97M-V rightly makes SiGe slower than Si in TMAH, but with a barrier 40 kJ/mol (46%) too high. That of Ge in H₂O₂ is 57 (83%) too high, which wrongly makes it slower than Si there, though it really etches far faster. In our oxidations by peroxides, ωB97M-V is on average 14 kJ/mol (about 12% of the barrier) above CCSD(T) at 100 highest saddles whose O–O is over 1.7 Å, by up to 49, but on average level with it at 292 shorter ones. So a barrier with a long O–O is probably too high, and its choice between two mechanisms with unlike O–O lengths is unreliable. The products' complex is the lowest oxidised form that was found, which may lie further steps beyond the last saddle. In our own tests, three new searches in place of the one, with an earlier and less thorough way of following them up, moved 102 barriers by 4 kJ/mol (6%) on average, 13 of them by over 10, and by at most 26. Converging and vibrating the structures again in a triple-zeta basis on every atom moved 21 smaller cases' barriers by 1.2 kJ/mol (1.4%) on average, and by at most 4. The forces leave out the grid's response. Adding it, on a finer grid, moved 34 structures' free energies by 0.3 kJ/mol on average (0.4% of a typical barrier), and by at most 3.", "separate_reactants": {"about": "The zero of every level is the cluster alone at 1 mol/L, and the etchant together with its waters at 1 mol/L, each in the continuum.", "cluster": {"centre": "Ge1", "centre's_charge": 0.4, "centre's_neighbours": [{"atoms": "Ge1–H2", "group": "H, which leaves", "length_ang": 1.539, "bond_order": 0.97, "charge": -0.1}, {"atoms": "Ge1–H3", "group": "H", "length_ang": 1.539, "bond_order": 0.97, "charge": -0.1, "angle_from_the_leaving_atom": 110}, {"atoms": "Ge1–H4", "group": "H", "length_ang": 1.539, "bond_order": 0.97, "charge": -0.1, "angle_from_the_leaving_atom": 109}, {"atoms": "Ge1–H5", "group": "H", "length_ang": 1.539, "bond_order": 0.97, "charge": -0.1, "angle_from_the_leaving_atom": 109}], "highest_filled_eV": -11.562, "lowest_empty_eV": 1.465}, "etchant_with_its_waters": {"molecules": "H₂O₂ + 3 H₂O", "highest_filled_eV": -10.452}}, "mechanism": "oxidation in one step", "lowest_path_found": [{"point": "the reactants' complex", "molecules": "H₂O₂ + GeH₄ + 3 H₂O", "free_energy_at_25_C_kJ_per_mol": {"ωB97M-V": 26.9, "PBE0-D3(BJ)": 25.7, "r²SCAN-D4": 26.8, "LC-ωPBE-D3(BJ)": 26.8, "CCSD(T)": 27.8, "ωB97M-V in C-PCM": 35.1}, "energy_without_thermal_terms_by_ωB97M-V_kJ_per_mol": -13.1, "centre": "Ge1", "centre's_charge": 0.39, "centre's_neighbours": [{"atoms": "Ge1–H2", "group": "H, which leaves", "length_ang": 1.536, "bond_order": 0.97, "charge": -0.1}, {"atoms": "Ge1–H8", "group": "H", "length_ang": 1.539, "bond_order": 0.97, "charge": -0.1, "angle_from_the_leaving_atom": 110}, {"atoms": "Ge1–H9", "group": "H", "length_ang": 1.539, "bond_order": 0.97, "charge": -0.09, "angle_from_the_leaving_atom": 110}, {"atoms": "Ge1–H10", "group": "H", "length_ang": 1.539, "bond_order": 0.97, "charge": -0.1, "angle_from_the_leaving_atom": 110}]}, {"point": "saddle 1", "what": "Between the two ends of its descents, Ge1–O3 forms, H2–O3 forms, Ge1–H2 breaks, O3–O4 breaks, H11 moves from O3 to O5, H13 moves from O5 to O7, H16 moves from O6 to O4 and H17 moves from O7 to O6.", "unstable_mode_per_cm": "842i", "that_mode_mostly_changes": ["H2–O3", "Ge1–H2"], "free_energy_at_25_C_kJ_per_mol": {"ωB97M-V": 170.2, "PBE0-D3(BJ)": 132.0, "r²SCAN-D4": 92.2, "LC-ωPBE-D3(BJ)": 194.5, "CCSD(T)": 139.3, "ωB97M-V in C-PCM": 176.2}, "energy_without_thermal_terms_by_ωB97M-V_kJ_per_mol": 143.0, "centre": "Ge1", "centre's_charge": 0.49, "centre's_neighbours": [{"atoms": "Ge1–H2", "group": "H, which leaves", "length_ang": 1.682, "bond_order": 0.56, "charge": 0.06}, {"atoms": "Ge1–O3", "group": "OH(O)", "length_ang": 2.917, "bond_order": 0.14, "charge": -0.48, "hydrogen_bonds_accepted": 0, "angle_from_the_leaving_atom": 9}, {"atoms": "Ge1–H8", "group": "H", "length_ang": 1.534, "bond_order": 0.96, "charge": -0.07, "angle_from_the_leaving_atom": 106}, {"atoms": "Ge1–H9", "group": "H", "length_ang": 1.536, "bond_order": 0.96, "charge": -0.07, "angle_from_the_leaving_atom": 104}, {"atoms": "Ge1–H10", "group": "H", "length_ang": 1.534, "bond_order": 0.96, "charge": -0.07, "angle_from_the_leaving_atom": 106}], "other_changing_bonds": [{"atoms": "H2–O3", "length_ang": 1.279, "bond_order": 0.37}, {"atoms": "O3–O4", "length_ang": 1.82, "bond_order": 0.57}], "other_imaginary_modes_counted_as_real_per_cm": ["8i"]}, {"point": "the products' complex", "molecules": "GeH₄O + 4 H₂O", "free_energy_at_25_C_kJ_per_mol": {"ωB97M-V": -341.5, "PBE0-D3(BJ)": -341.5, "r²SCAN-D4": -341.0, "LC-ωPBE-D3(BJ)": -342.9, "CCSD(T)": -347.8, "ωB97M-V in C-PCM": -339.7}, "energy_without_thermal_terms_by_ωB97M-V_kJ_per_mol": -387.9, "centre": "Ge1", "centre's_charge": 0.82, "centre's_neighbours": [{"atoms": "Ge1–H2", "group": "H(O), which leaves", "length_ang": 3.88, "bond_order": 0, "charge": 0.41}, {"atoms": "Ge1–O5", "group": "OH", "length_ang": 1.825, "bond_order": 0.74, "charge": -0.87, "hydrogen_bonds_accepted": 1}, {"atoms": "Ge1–H8", "group": "H", "length_ang": 1.538, "bond_order": 0.93, "charge": -0.12}, {"atoms": "Ge1–H9", "group": "H", "length_ang": 1.534, "bond_order": 0.95, "charge": -0.1}, {"atoms": "Ge1–H10", "group": "H", "length_ang": 1.538, "bond_order": 0.94, "charge": -0.11}], "imaginary_modes_counted_as_real_per_cm": ["7i"]}], "barrier": {"at_25_C_kJ_per_mol": {"ωB97M-V": 170.2, "PBE0-D3(BJ)": 132.0, "r²SCAN-D4": 92.2, "LC-ωPBE-D3(BJ)": 194.5, "CCSD(T)": 139.3, "ωB97M-V in C-PCM": 176.2}, "range_over_the_methods_kJ_per_mol": 102.3, "that_range_as_percent_of_ωB97M-V's_barrier": 60, "by_ωB97M-V_it_runs": "from the separate reactants to saddle 1", "its_parts_by_ωB97M-V_kJ_per_mol": {"energy_in_a_vacuum": 106.0, "the_continuum": 37.0, "zero_point_energy": -8.7, "thermal_enthalpy": 1.4, "minus_T_times_entropy": 34.4}, "the_same_rise_by_the_structures'_B3LYP-D4_kJ_per_mol": 120.4}, "rates": [{"celsius": 25, "barrier_by_ωB97M-V_kJ_per_mol": 170.2, "log10_of_the_rate_per_second_with_1_mol_per_L_of_etchant": {"ωB97M-V": -17.0, "PBE0-D3(BJ)": -10.3, "r²SCAN-D4": -3.4, "LC-ωPBE-D3(BJ)": -21.3, "CCSD(T)": -11.6, "ωB97M-V in C-PCM": -18.1}, "log10_of_the_dilute_rate_constant_from_the_separate_reactants_by_ωB97M-V_L_per_mol_s": -17.0}, {"celsius": 80, "barrier_by_ωB97M-V_kJ_per_mol": 177.2, "log10_of_the_rate_per_second_with_1_mol_per_L_of_etchant": {"ωB97M-V": -13.3, "PBE0-D3(BJ)": -7.7, "r²SCAN-D4": -1.8, "LC-ωPBE-D3(BJ)": -16.9, "CCSD(T)": -8.8, "ωB97M-V in C-PCM": -14.2}}], "net_reaction": {"about": "That bond's reaction with the neutral reagent, between separate molecules in the continuum with no explicit water, each at 1 mol/L but for water, which is pure. The path's own products may differ from these, as by taking up water. Against eight measured equilibria, ωB97M-V's net reactions are 28 kJ/mol (109%) too favourable for the four in which HF replaces a borate's OH, and 6 (47%) off on average for the rest.", "smiles": "OO + [GeH4] >> O + [OH][GeH3]", "free_energy_at_25_C_kJ_per_mol": {"ωB97M-V": -356.0, "PBE0-D3(BJ)": -351.0, "r²SCAN-D4": -351.1, "LC-ωPBE-D3(BJ)": -356.7, "CCSD(T)": -365.7, "ωB97M-V in C-PCM": -348.2}, "energy_without_thermal_terms_by_ωB97M-V_kJ_per_mol": -372.4}, "starts_in_the_search": 8269, "doubts": ["Some of these results are doubtful; see the notes after them."], "series": ["Ge–H, with H or SiH₃ on the centre, in which what changes is the number of SiH₃ groups on the centre", "Ge–H, with H or GeH₃ on the centre, in which what changes is the number of GeH₃ groups on the centre", "GeH₃–H with each etchant"], "structures_ang": {"the separate cluster": ["Ge 0.000 0.000 -0.001", "H 1.130 0.026 -1.045", "H -1.244 -0.674 -0.605", "H -0.348 1.440 0.415", "H 0.462 -0.792 1.236"], "the reactants' complex": ["Ge -0.411 2.589 0.012", "H 0.091 1.776 -1.192", "O 2.401 -1.600 0.254", "O 2.331 -0.593 -0.778", "O -1.658 -0.954 0.224", "O 0.512 -0.690 1.945", "O 0.013 -1.277 -1.974", "H 0.528 2.373 1.212", "H -0.437 4.085 -0.350", "H -1.832 2.131 0.387", "H 1.747 -1.263 0.929", "H 1.507 -0.854 -1.278", "H -2.200 -0.149 0.180", "H -2.281 -1.670 0.428", "H -0.299 -0.753 1.388", "H 0.636 0.261 2.091", "H -0.636 -1.204 -1.237", "H -0.012 -2.208 -2.242"], "saddle 1": ["Ge -1.147 2.545 -1.317", "H -0.130 1.223 -1.532", "O 0.361 0.049 -1.393", "O 1.161 -1.581 -1.281", "O -1.537 -0.828 0.253", "O 2.218 -1.394 1.175", "O -0.089 -0.962 2.552", "H -0.762 3.143 0.043", "H -0.819 3.467 -2.501", "H -2.580 1.999 -1.352", "H -0.372 -0.286 -0.782", "H 1.803 -1.403 -1.989", "H -1.093 -0.874 1.140", "H -2.226 -0.153 0.344", "H 2.806 -0.624 1.200", "H 1.882 -1.439 0.235", "H 0.788 -1.132 2.118", "H -0.264 -1.749 3.090"], "the products' complex": ["Ge 1.124 -0.796 1.859", "H 1.664 -0.377 -1.960", "O -0.930 -1.948 -1.092", "O 0.771 -0.170 -2.274", "O -0.637 -0.910 1.388", "O -1.635 1.585 0.910", "O -0.012 2.214 -1.189", "H 1.861 0.014 0.779", "H 1.584 -2.258 1.906", "H 1.204 -0.111 3.234", "H -0.631 -2.870 -1.081", "H 0.191 -0.867 -1.871", "H -0.846 -1.634 -0.152", "H -1.027 -0.006 1.268", "H -1.062 1.868 0.152", "H -1.433 2.206 1.626", "H 0.274 1.360 -1.604", "H -0.460 2.701 -1.897"]}, "notes_on_the_results": {"doubts": ["The structures' own method gives a barrier 50 kJ/mol lower, so ωB97M-V's own saddle may lie elsewhere."]}, "run_times": ["search by a learned potential (OrbMol-v2) plus a model of solvation, 2 runs (13 to 18 atoms): 121 to 993 s each on 16 vCPUs (AMD EPYC).", "convergence of saddles, with the descents to their ends, by B3LYP-D4 in C-PCM water, in PySCF (18 atoms): 557 s on 4 vCPUs (AMD EPYC).", "relaxation of the lowest candidates by B3LYP-D4 in C-PCM water, in PySCF, 7 runs (3 to 18 atoms): 17 to 279 s each on 4 vCPUs (AMD EPYC).", "vibrations by B3LYP-D4 in C-PCM water, in PySCF, 3 runs (18 atoms): 176 to 179 s each on 16 vCPUs (AMD EPYC).", "search by a learned potential (OrbMol-v2) plus a model of solvation, 4 runs (3 to 6 atoms): 10 to 60 s each on 4 vCPUs (AMD EPYC).", "vibrations by B3LYP-D4 in C-PCM water, in PySCF, 5 runs (3 to 13 atoms): 7 to 184 s each on 4 vCPUs (AMD EPYC, Intel Xeon).", "def2-TZVPD single points in PySCF, in four functionals in SMD water, and in ωB97M-V also in C-PCM and a vacuum, 8 runs (3 to 18 atoms): 18 to 263 s each on 4 vCPUs (AMD EPYC, Intel Xeon)."]}